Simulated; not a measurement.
{"formula": "CsTi(C2O4)2·5H2O", "space_group": "P2_1/m", "property": "Bader charges", "method": {"name": "r²SCAN+U+rVV10 (U = 1.4 eV on Ti), with Bader's analysis of the density", "program": "our DFT code", "known_error": "In our tests on over 100 crystals, our DFT code's and VASP's mean charges of an element differed by 0.01 e in the median, and by about 0.3 e at most, in perchlorates, where our DFT code's match a calculation with all the electrons."}, "notes": ["Sites are numbered by element in the order of the structure's list, and are given only where an element's atoms differ by 0.05 e or more.", "A Bader charge is not an oxidation state: in a salt it's usually smaller, and in an alloy it also counts how the atoms share the space.", "Our own script averages the atoms' charges, and gives any maximum of the density on a bond between two like atoms of a non-metal or metalloid to those atoms.", "The remaining notes are on the crystal's structure and ground state.", "r²SCAN+U+rVV10 can choose the wrong magnetic order, or give one to a crystal that really has none.", "A U can give moments to a compound with one d electron that really has none, as it does the metal SrVO₃, and VO₂, whose ions really pair."], "caution": "The crystal's structure or ground state is in some doubt; see the notes after the results.", "values": {"mean_charges_e": {"Cs": 0.91, "Ti": 2.14, "H": 0.64, "C": 1.75, "O": -1.27}, "charges_of_unlike_sites_e": {"O1": -1.29, "O2": -1.28, "O3": -1.28, "O4": -1.24, "O5": -1.27, "O6": -1.25, "O7": -1.26, "O8": -1.27}, "mean_basin_volumes_Å3": {"Cs": 34.5, "Ti": 8.1, "H": 1.7, "C": 4.4, "O": 15.7}}, "structure": {"cell": {"a": 6.222, "b": 11.469, "c": 7.958, "beta": 97.79}, "sites": [["Cs", "2e", 0.0597, 0.25, 0.2168], ["Ti", "2e", 0.3398, 0.25, 0.724], ["H", "4f", 0.0639, 0.678, 0.3724], ["H", "4f", 0.1898, 0.5308, 0.2332], ["H", "4f", 0.2416, 0.5049, 0.428], ["H", "4f", 0.3194, 0.679, 0.0602], ["H", "4f", 0.4649, 0.6817, 0.5553], ["C", "4f", 0.2708, 0.0316, 0.9077], ["C", "4f", 0.3405, 0.5102, 0.7405], ["O", "2e", 0.0191, 0.25, 0.61], ["O", "2e", 0.48, 0.25, 0.5021], ["O", "2e", 0.6447, 0.25, 0.8716], ["O", "4f", 0.1309, 0.5352, 0.341], ["O", "4f", 0.243, 0.5399, 0.0208], ["O", "4f", 0.248, 0.1407, 0.9168], ["O", "4f", 0.3622, 0.6155, 0.7142], ["O", "4f", 0.3708, 0.0729, 0.6404]], "relaxed_in": "r²SCAN+U+rVV10 (U = 1.4 eV on Ti)", "starting_structure": "a measured one from the Crystallography Open Database"}, "ground_state": {"method": "r²SCAN+U+rVV10", "program": "our DFT code", "energy_above_hull_meV_per_atom": 39, "magnetic_order": "ferromagnetic", "kind_of_order_is_decided_in_this_method": false}, "notes_on_the_results": {"notes": ["The remaining notes are on the crystal's structure and ground state.", "Its volume ends 6% smaller than in the measured structure from which it began. The calculation leaves out thermal and zero-point expansion.", "The magnetic order is undecided, since the lowest states are too close to rank with confidence.", "The gap depends on the order: in r²SCAN+U+rVV10 and on the same k-points, another state, with opposed spins and no net moment, has a gap that is 0.08 eV wider."]}, "run_times": {"this_property": ["Our DFT code, r²SCAN+U+rVV10 single point with Bader charges (58 atoms, 72 k-points, spin-polarised): 93 s on 16 vCPUs (AMD EPYC)."]}}